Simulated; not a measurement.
{"formula": "Sc3InN", "space_group": "Pm-3m", "property": "core-level shift in X-ray photoemission", "of": {"line": "N 1s", "reference": "TiN, in space group 225"}, "method": {"name": "r²SCAN without spin–orbit coupling, with a core electron lifted to the Fermi level on one atom in a supercell of 40 atoms, and the valence electrons relaxed (ΔSCF). Our own script subtracts the reference crystal's result", "program": "VASP 6.6.1", "known_error": "In our tests on 43 lines of metals it missed the measured shifts by 0.3 eV on average, and Pd's and Pt's in intermetallics were about 0.6 too high."}, "notes": ["A positive shift is a higher binding energy than the reference's. The initial-state part is from the level's depth in the ground state, and the screening part is positive where the hole is screened less well than in the reference. Satellites, vibrations and surfaces are left out.", "The level's depth is from the crystal's own cell, and the screening part from two runs of the supercell with the same settings, with the hole and without. There the hole's atom is a species of its own, and the others may have softer PAW files.", "The reference was calculated at its measured structure."], "structure": {"cell": {"a": 4.455}, "sites": [["Sc", "3c", 0, 0.5, 0.5], ["In", "1a", 0, 0, 0], ["N", "1b", 0.5, 0.5, 0.5]], "relaxed_in": "r²SCAN", "starting_structure": "a measured one from the Crystallography Open Database"}, "values": {"binding_energy_from_the_fermi_level_eV": 396.73, "binding_energy_shift_eV": -0.44, "initial_state_part_eV": -0.48, "screening_part_eV": 0.04, "counted_from": "the Fermi level", "reference_counted_from": "the Fermi level"}, "ground_state": {"method": "r²SCAN", "program": "our DFT code", "energy_above_hull_meV_per_atom": 0, "magnetic_order": "none"}, "run_times": {"this_property": ["VASP, r²SCAN ground state with its core levels, 2 runs: 31 s (5 atoms, 11×11×11 k-mesh) and 46 s (2 atoms, 22×22×22 k-mesh) on 16 vCPUs (AMD EPYC).", "VASP, r²SCAN ΔSCF core-level binding energy from a ground state and a core-hole run, 2 runs: 3.1 min (40 atoms, 32 k-points) and 6.1 min (54 atoms, 4×4×4 k-mesh) on 16 vCPUs (AMD EPYC).", "Together these used 2.8 vCPU-hours.", "Its runs, timed or not, include those on its reference."]}}